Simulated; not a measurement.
{"fragment": "HCO", "formula": "CHO", "covered_by": "Si*, 16 in the cell, or 15.3 a nm²", "face": "δ-Ni₂Si(100)", "about": "Part of a network of reactions for the thermal atomic layer deposition of Ni2Si on itself. The slab was cut from the crystal at rev-vdW-DF2's lattice (a = 5.016, b = 3.715, c = 7.040 Å), and is 6.9 Å thick, with its lowest 44% of atoms held and Ni outermost. In rev-vdW-DF2 it had the lowest surface energy, by only 1 to 3%, of 57 endings of 9 low-index faces that aren't polar, each in its smallest cell, at chemical potentials midway between those of the film's equilibria with its two neighbouring solids. In rev-vdW-DF2's tests of this slab with Cl, CO and an adatom, a finer k-mesh than the energies' moved an energy of adsorption by up to 0.007 eV (0.5%), a wider cell (where the site was the same) by 0.009 eV (0.7%), and more held layers by 0.07 eV (5.0%), where the percentages are of those energies' mean size. The film is taken to be this form of the crystal, though it may grow in another, or be amorphous.", "method": "Plane-wave PAW DFT in our DFT code. rev-vdW-DF2 made the structures and vibrations, from starts that learned potentials proposed, and r²SCAN+rVV10, optB88-vdW and RPBE are single points on those structures. optB88-vdW is close kin to rev-vdW-DF2, so their agreement shows little. RPBE has no dispersion, so it binds large fragments too weakly, to the slab and to each other. A star marks what is adsorbed. Energies are electronic, with no zero-point energy unless they say so. PET-MAD ran with D3 dispersion. The slab is Ni48Si24, with its lowest 32 atoms held, in a cell of 1.05 nm² by 22.5 Å, with a dipole correction. Its k-mesh is 2×2 shifted for structures and 3×3 for energies, which are extrapolated from a Gaussian smearing of 0.2 eV. Each energy had a search for lower electronic states. rev-vdW-DF2's also tested for a magnet, and the other methods have spin only where it found one. In a bond or a structure the slab's atoms are marked (s) and the layer's (l), and z is from the slab's highest atom under the layer alone. Atoms count as bonded within 1.22 times the sum of their covalent radii plus 0.1 Å, and hollows of different stacking aren't told apart. Wavenumbers are with the slab held still, so by the reduced mass the stretch of a bond to one of its atoms is too low, by up to about half where that atom is much the lighter. The layer is held still too, so the stretch of a heavy atom's bond to one of its light atoms can be several times too low. The layer serves as the surface. Its atoms stay near their places in the lowest arrangement found in which all touch the slab, and none of the slab's moves by over about 1.8 Å. Each energy is taken against that layer alone. Whatever the equation names is added to the whole layer. Whether such a layer would form, or last at a process's temperature, isn't tested here.", "the_layer_alone_in_rev-vdW-DF2": {"copies_by_their_bonds": {"Si to 3 Ni and 2 Si": 5, "Si to 1 Ni": 4, "Si to 2 Ni": 3, "Si to 2 Ni and 1 Si": 2, "Si to 3 Ni and 3 Si": 1, "Si to 3 Ni": 1}, "contacts_of_bonding_length_between_copies": {"Si–Si": 23}}, "known_errors": ["Against 9 binding energies of H, O and small molecules on Ru, Rh and Ir, derived from measurements, the mean absolute error was 0.33 eV (29% of the mean size) in rev-vdW-DF2, 0.49 (43%) in r²SCAN+rVV10, 0.33 (29%) in optB88-vdW and 0.29 (25%) in RPBE. In rev-vdW-DF2, all of them were too strong. RPBE's error is mostly that of NH₃ and two alkanes, which it binds too weakly or not at all. In rev-vdW-DF2, 7 differences between them of over 0.2 eV (0.61 on average) were 25% off, and 100% had the right sign. So rev-vdW-DF2 missed our pass mark (0.2 eV and 25%, with differences under 50% off and 85% right in sign). Trends between faces are barely tested. No measured case had a halogen, a precursor or a large ligand, or was on Mo or a compound.", "That check is of clean faces. Among spectators only two values were checked, water's binding among O on Ru and CO's barrier to burning among O on Rh (with 0.44 of a layer, against the measured 0.5), and the mean absolute error was 0.18 eV (20% of the mean size) in rev-vdW-DF2, 0.33 (37%) in r²SCAN+rVV10, 0.18 (21%) in optB88-vdW and 0.27 (30%) in RPBE. These are too few for a pass.", "A lower arrangement may exist. A fragment that is no step's reactant has seldom had such a start.", "Of 161 random states and tops on covered faces, a search twice as long from another seed found one lower by over 0.1 eV for 29 (18%), by 1.12 eV at most, and only a higher one for 25. It found one for 1 of the 2 that had none.", "In 14 random cases with no spin in the narrower cells, VASP's r²SCAN+rVV10 gave the saddles' heights over their two ends within 0.008 eV of this program's on average (1.0% of their mean size), and 0.04 eV at worst."], "search": "The learned potential PET-MAD relaxed 40 starts, and then 16 changes to the lowest. Another learned potential relaxed the lowest again, with more starts. DFT relaxed 2 of the proposed structures.", "reaction": "CH4(g) + H2O(g) → HCO* + 2.5 H2(g)", "its_energy_eV": {"covered": {"rev-vdW-DF2": 0.93, "r²SCAN+rVV10": 1.07, "optB88-vdW": 0.86, "RPBE": 1.66, "range": "0.80 eV, 71% of their mean size (0.21 eV without RPBE)", "signs": "agree"}, "clean": {"rev-vdW-DF2": 1.42, "r²SCAN+rVV10": 1.51, "optB88-vdW": 1.38, "RPBE": 2.0}}, "rise_from_the_clean_face_eV": {"rev-vdW-DF2": -0.49, "r²SCAN+rVV10": -0.44, "optB88-vdW": -0.52, "RPBE": -0.34, "range": "0.18 eV, 40% of their mean size (0.08 eV without RPBE)", "signs": "agree"}, "in_rev-vdW-DF2": {"bonded": "C to 2 Si; O to 1 Si", "bonded_on_the_clean_face": "C to 1 Ni; O to 1 Ni", "bonds_to_the_slab_Å": {"C1–Si(l)": [1.95, 1.95], "O3–Si(l)": [1.68]}, "own_bonds_Å": {"C1–H2": 1.11, "C1–O3": 1.43}, "bader_charge_e": -1.95, "bader_charges_e": {"C1": -0.7, "H2": 0.05, "O3": -1.3}, "work_function_eV": {"the_layer_alone": 4.84, "with_it": 4.83}, "structure_Å": "C1 0.00 0.00 2.32; H2 0.28 0.73 3.10; O3 0.18 -1.33 2.82; Si(l) 1.07 0.22 0.72; Si(l) -1.82 0.22 1.64; Si(l) 0.82 -2.54 1.84"}, "run_times": ["a search for a fragment's layers with the learned potential PET-MAD (97 atoms): 3,870 s on 16 vCPUs (AMD EPYC).", "anneals by molecular dynamics, and relaxations with a learned potential, and not DFT (88 atoms): 92 s on one shared H100.", "relaxations with a learned potential, and not DFT, 2 runs (88 to 91 atoms): 1 to 18 s each on one shared H100.", "rev-vdW-DF2 relaxation of a slab in our DFT code, 7 runs (88 to 91 atoms): 44 to 158 s each on 16 vCPUs (AMD EPYC, Intel Xeon).", "rev-vdW-DF2 single point on a slab in our DFT code, with a search for lower electronic states, 3 runs (88 to 91 atoms): 33 to 887 s each on 16 vCPUs (AMD EPYC, Intel Xeon).", "a search for a fragment's poses with the learned potential PET-MAD (91 atoms): 319 s on 16 vCPUs (AMD EPYC).", "r²SCAN+rVV10 single point on a slab in our DFT code, with a search for lower electronic states, 2 runs (88 to 91 atoms): 176 to 183 s each on 16 vCPUs (AMD EPYC).", "optB88-vdW single point on a slab in our DFT code, with a search for lower electronic states, 2 runs (88 to 91 atoms): 58 to 71 s each on 16 vCPUs (AMD EPYC).", "RPBE single point on a slab in our DFT code, with a search for lower electronic states, 2 runs (88 to 91 atoms): 34 to 51 s each on 16 vCPUs (AMD EPYC).", "rev-vdW-DF2 force constants of an adsorbate by finite differences in our DFT code (91 atoms): 404 s on 16 vCPUs (Intel Xeon)."]}